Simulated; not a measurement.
{"formula": "Hf3TiO8", "space_group": "P-1", "property": "point defect", "of": {"defect": "Ti vacancy"}, "method": {"name": "r²SCAN supercell at one k-point, searched from several starting structures in PBEsol, corrected for its size, and set against HSE06's band edges, with the energies of the states that are stable or nearly so from a larger supercell of 192 atoms", "program": "VASP 6.6.1, with our DFT code for the band edges and the permittivity, and pydefect 0.10.1 for the correction", "known_error": "This sort of defect wasn't checked systematically, but donors' levels deeper than 0.1 eV were 0.4 eV from measured ones on average, and anion vacancies' 0.6 eV, and localised holes were up to 0.8 eV too deep; formation energies were 0.5 eV off for Schottky and Frenkel pairs, nearly all in halides, and a like calculation of neutral oxygen vacancies was 0.8 eV off; those tests had no larger supercell."}, "notes": ["Charges from +2 to −4 were calculated, in a supercell of 96 atoms whose images lie 10.5 Å apart. There, at one mean-value k-point, away from Γ, VASP relaxed 75 defect structures with PBEsol, and then, with r²SCAN, the best at each charge that the defect held. A relaxation stops, often at its first step in the second functional, once it is predicted to gain under 4 meV more in the first or 8 meV in the second, and that gain is counted. One that runs out of steps may have up to 50 meV left. The size correction (after Kumagai and Oba) uses a static permittivity of 18 to 30 by axis.", "At a charge of −2 or above, the vacancy's holes can bond the anions around it in many ways. So further starting structures brought those anions together, or moved one towards the empty site. The most promising new structures, if any, were also relaxed in r²SCAN, and count where it finds them clearly lower. A still lower one isn't ruled out.", "The remaining notes are on the crystal's structure and ground state.", "In a wide-gap oxide of Ti, V, Nb, Ta, Mo or W, the gap in r²SCAN is typically 0 to 15% below the measured edge of absorption, by our tests."], "caution": "Some of these results are doubtful; see the notes after them.", "structure": {"cell": {"a": 5.044, "b": 5.26, "c": 10.203, "alpha": 90.66, "beta": 90.83, "gamma": 99.17}, "sites": [["Hf", "2i", 0.2154, 0.2859, 0.4804], ["Hf", "2i", 0.2183, 0.2916, 0.9786], ["Hf", "2i", 0.2201, 0.794, 0.7704], ["Ti", "2i", 0.2484, 0.7938, 0.2731], ["O", "2i", 0.0391, 0.0346, 0.6243], ["O", "2i", 0.0505, 0.0217, 0.1219], ["O", "2i", 0.0613, 0.533, 0.6248], ["O", "2i", 0.0633, 0.5293, 0.1342], ["O", "2i", 0.4273, 0.6471, 0.407], ["O", "2i", 0.426, 0.6567, 0.9168], ["O", "2i", 0.4337, 0.137, 0.3383], ["O", "2i", 0.4449, 0.16, 0.8323]], "relaxed_in": "r²SCAN", "starting_structure": "an ordered model of a disordered alloy, made by putting other elements into a structure from the Materials Project or the Crystallography Open Database and relaxing it with the learned potential PET-OMat"}, "values": {"host_band_gap_eV": 4.59, "stable_charges": [1, 0, -3, -4], "further_charges_may_be_stable": true, "transition_levels": [{"charges": "+1/0", "above_valence_band_eV": 0.57, "below_conduction_band_eV": 4.01}, {"charges": "0/-3", "above_valence_band_eV": 1.83, "below_conduction_band_eV": 2.75}, {"charges": "-3/-4", "above_valence_band_eV": 1.98, "below_conduction_band_eV": 2.61, "kind": "hole localised at the defect"}], "formation_energy_with_fermi_level_at_valence_band_top_eV": {"+1": 5.24, "0": 5.81, "-1": 7.74, "-2": 9.68, "-3": 11.31, "-4": 13.29}, "formation_energy_with_fermi_level_in_mid_gap_eV": 4.12, "growth_for_these_energies": {"favours_the_defect": "most", "chemical_potentials_from_elements_at_0_K_eV": {"Ti": -7.78}, "in_equilibrium_with": ["the phases into which the crystal would decompose, in its place", "O₂ gas at 1000 K and 1 bar", "solid TiO₂ from the Materials Project"]}, "opposite_growth": {"chemical_potentials_from_elements_at_0_K_eV": {"Ti": -1.98}, "in_equilibrium_with": ["the phases into which the crystal would decompose, in its place", "solid TiO₂ from the Materials Project", "solid Ti₅O₉"], "adds_to_formation_energy_eV": 5.8}, "unpaired_electrons": {"+1": 1, "0": 0, "-3": 1, "-4": 0}, "capture_of_a_carrier": {"charge_before": -3, "captures": "electron", "zero_phonon_line_eV": 2.61, "relaxation_energy_eV": 1.34, "mean_phonon_energy_meV": 54, "huang_rhys_factor": 24.9, "classical_barrier_to_nonradiative_capture_eV": 0.3, "emission_peak_if_radiative_eV": 1.27, "emission_width_at_300_K_eV": 0.72}}, "ground_state": {"method": "r²SCAN", "program": "our DFT code", "energy_above_hull_meV_per_atom": 27, "magnetic_order": "none"}, "notes_on_the_results": {"notes": ["Aligned by the mean electrostatic potential, HSE06's valence-band top lies 0.67 eV below r²SCAN's, and its conduction-band bottom 0.63 eV above r²SCAN's, whose gap is 3.29 eV with the supercell's settings. These values leave out spin–orbit coupling, which hardly changes the ground state's gap. Unless it is said below, a deep level stays put while those edges move, so its depth changes by that edge's shift.", "With r²SCAN, VASP also relaxed the states that are stable or nearly so in a larger supercell, of 192 atoms whose images lie 13.4 Å apart, and corrected them likewise. That changed their energies by +0.03 eV at +1, +0.05 eV at 0, +0.03 eV at −1, −0.02 eV at −2, +0.05 eV at −3, +0.07 eV at −3 with the hole trapped and +0.13 eV at −4. The results include those changes, while the structures, the relaxation that follows a capture and any other state's energy are the first cell's. Counting from the valence-band top, the first cell alone gave (+1/0) at 0.56 eV; (0/−3) at 1.82 eV; (−3/−4) at 1.92 eV. A still larger cell might move the formation energy by up to as much again, either way.", "The level (0/−3) takes more than one electron at once (negative U), and there the charge −1 lies 0.10 eV higher and −2 lies 0.20 eV higher. At the level (−3/−4) the hole is localised on a single O (one with 2 Hf neighbours). Its energy is taken from the orbital that it empties, in the distorted cell with that orbital filled, since r²SCAN would spread it out, and moves with the valence-band top from r²SCAN to HSE06.", "At a charge of −4, its 5 nearest O (at first 1.87 to 2.11 Å away) move about 0.25 Å outwards. At a charge of 0, one O atom nearby moves 1.6 Å, into the empty site, and then has 2 O at 1.47 Å. At a charge of +1, with one unpaired electron and 70% of the atoms' spin on two O, one O atom nearby moves 1.9 Å, into the empty site, and then has 2 O at 1.34 to 1.41 Å. At a charge of −3 the defect has the localised hole. 65% of its orbital is on one O, with 16% on another O nearby. The first O's 2 bonds to Hf, of 1.90 to 1.97 Å, lengthen by 0.11 Å. The O moves 0.24 Å relative to those neighbours.", "At a charge of −2 it or the atoms near it can rearrange, but the best such structure that was found misses being stable by 0.20 eV where it comes nearest: its 5 nearest O (at first 1.87 to 2.11 Å away) move by up to 0.3 Å outwards and 0.1 Å inwards, and two O have formed a bond of 1.50 Å.", "These energies put the crystal 27 meV per atom above its competing phases of other formulas, which is within the functional's error, so it is taken as level with them, which narrows the chemical potentials' range or fixes them.", "At a charge of −3 the defect can capture an electron from the conduction-band bottom, which frees 2.61 eV. The atoms then move, by 3.4 amu^½ Å in mass-weighted distance, and give 1.34 eV to phonons, so the emission peaks at 1.27 eV. Of that relaxation, 0.32 eV is the correction for the cell's size, mostly for the ions' polarisation beyond it. The motion and its forces are only those within the cell. By the forces that set off that motion, the phonons' mean energy is 54 meV, and so the Huang–Rhys factor is 25. That makes the band 0.63 eV wide at half its height in the cold, and 0.72 eV at 300 K. The two states' parabolas cross 0.30 eV up, which is the classical barrier to capture without light. Any error in HSE06's gap passes into these energies. Stiff modes rule the phonons' mean energy, so the Huang–Rhys factor is a lower bound. The electron is taken from its band's edge, though by this method it first traps itself in this crystal, by 0.73 eV, which would lower the zero-phonon line by as much. In our tests in GaN, this method's emission peaks were 0.15 to 0.9 eV too low.", "These further numbers aren't settled. A state at a charge of +2 isn't counted, since this method can't put a further, loosely held hole on the same footing as the trapped first one. If it is counted, then by r²SCAN's own states, at +2, +1, 0, −1, −2, −3 and −4, without the trapped one, (+2/+1) lies 0.26 eV above the valence-band top.", "With the Fermi level at the valence-band top, Hf on Ti's site and a distant vacancy of Hf together cost 2.9 eV less, so there this vacancy may turn into such a pair. By this method a hole also traps itself in the perfect crystal, by 0.32 eV, so no more than the rest of its depth binds it to the defect.", "O₂ is taken as no richer than at 1000 K and 1 bar, and all else is at 0 K. With the Fermi level less than 1.26 eV below the conduction-band bottom its energy is below zero, so it would form until it had pushed the Fermi level back.", "The size correction reaches 1.9 eV in the first supercell, so the energy at a charge of −4 is less sure. The level (+1/0) lies inside r²SCAN's own valence band, and would leave the gap if it moved with that edge to HSE06's. Only the nearest neighbours are listed, so longer bonds may be left out. In such a compound of Ti, HSE06's gap may be too wide as well as too narrow, and the levels' depths err with it. The edges' error also passes into the formation energies of charged states, and of those with a shallow or localised carrier."]}, "run_times": {"this_property": ["Our DFT code, r²SCAN single point (24 atoms, 40 k-points): 21 s on 4 vCPUs (Intel Xeon 6975P-C).", "Our DFT code, HSE06 single point with band energies (24 atoms, 18 k-points, bands at 7 k-points): 2.8 min on 16 vCPUs (AMD EPYC).", "Our DFT code, r²SCAN single point with band energies (24 atoms, 72 k-points, bands at 4 k-points): 32 s on 4 vCPUs (Intel Xeon 6975P-C).", "Our DFT code, r²SCAN DFPT Γ-point phonons, permittivity and Born charges with their ground state (24 atoms, 40 k-points, further k-points of its own for the field's response): 3.3 min on 16 vCPUs (Intel Xeon).", "pydefect, finite-size charge corrections, 80 runs: 2 to 4 s each on 4 vCPUs, summing to 3.5 min.", "Its runs, timed or not, include those on the perfect crystal, and any on an element, but not those behind its hull of competing phases."]}}